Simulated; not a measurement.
{"formula": "Ca2MgNi3As4", "space_group": "P-4m2", "property": "Bader charges", "method": {"name": "r²SCAN, with Bader's analysis of the density", "program": "our DFT code", "known_error": "In our tests on over 100 crystals, our DFT code's and VASP's mean charges of an element differed by 0.01 e in the median, and by about 0.3 e at most, in perchlorates, where our DFT code's match a calculation with all the electrons."}, "notes": ["Sites are numbered by element in the order of the structure's list, and are given only where an element's atoms differ by 0.05 e or more.", "A Bader charge is not an oxidation state: in a salt it's usually smaller, and in an alloy it also counts how the atoms share the space.", "Our own script averages the atoms' charges, and gives any maximum of the density on a bond between two like atoms of a non-metal or metalloid to those atoms.", "Electrons between the atoms, as in an electride, count as an atom's unless the density has a maximum there."], "structure": {"cell": {"a": 4.161, "c": 10.041}, "sites": [["Ca", "2g", 0, 0.5, 0.2656], ["Mg", "1a", 0, 0, 0], ["Ni", "1b", 0.5, 0.5, 0], ["Ni", "2g", 0, 0.5, 0.6134], ["As", "1c", 0.5, 0.5, 0.5], ["As", "1d", 0, 0, 0.5], ["As", "2g", 0, 0.5, 0.8494]], "relaxed_in": "r²SCAN", "starting_structure": "a calculated one from the Alexandria database"}, "values": {"mean_charges_e": {"Ca": 1.42, "Mg": 1.6, "Ni": -0.19, "As": -0.97}, "charges_of_unlike_sites_e": {"Ni1": -0.25, "Ni2": -0.16, "As1": -0.45, "As2": -0.45, "As3": -1.49}, "mean_basin_volumes_Å3": {"Ca": 13.5, "Mg": 5.8, "Ni": 15.0, "As": 24.0}}, "ground_state": {"method": "r²SCAN", "program": "our DFT code", "energy_above_hull_meV_per_atom": 81, "magnetic_order": "none"}, "run_times": {"this_property": ["Our DFT code, r²SCAN single point with Bader charges (10 atoms, 486 k-points): 1.9 min on 4 vCPUs (Intel Xeon)."]}}